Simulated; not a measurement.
{"formula": "Ba3CoNb2O9", "space_group": "P-3m1", "property": "phonon spectrum", "method": {"name": "harmonic phonons by finite displacements in r²SCAN+U", "program": "The DFT code for the forces and phonopy 4.13 for the interpolation, with our own scripts for the force constants and sums", "known_error": "In our tests of r²SCAN on magnetic insulators, mostly with a U, the highest optical frequency at Γ, without any longitudinal shift, was typically 1% from the measured one and at worst 35% (17 crystals), and the entropy, which lacks the spins' part, up to 22% too low (4)."}, "notes": ["The force constants are from frozen waves at 6 distinct wavevectors, on a superlattice that is at least 11 Å across.", "Its magnetic state has less symmetry than its space group, as has any distortion that comes with it, which can split modes, and where it makes two kinds of one named point, the softer is listed.", "The LO–TO splitting is from Born charges and ε∞ found by perturbation theory with PBEsol+U, on the crystal as relaxed in PBEsol+U, with a U of 3.32 eV on Co, so the longitudinal modes and the highest frequency are less sure than the rest.", "The optical frequencies at Γ are without the shift of the longitudinal modes.", "The sums over the modes are given whether or not the crystal survives to each temperature, and leave out anharmonicity, thermal expansion and the spins' part.", "An instability between the calculated wavevectors could be missed, as could a weak one to a uniform strain.", "The Debye temperature is that of a Debye spectrum with the same mean frequency, and can lie far from the usual one, which rests on the sound waves.", "The dispersion's lines are in the reciprocal axes of the conventional cell, and run from Γ up to the wave that doubles the primitive cell. A point with * is interpolated, which is least sure for the lowest branches, and can make a real mode imaginary. At ζ = 0 the longitudinal modes have their shift for that direction. The moments make some equivalent directions unlike. Each line is only one of those, and its indices don't say which.", "The remaining notes are on the crystal's structure and ground state.", "In our tests on oxides, the gap in r²SCAN with a U missed measured ones by 0.5 eV on average, and was about as often too wide as too narrow.", "r²SCAN+U can choose the wrong magnetic order, or give one to a crystal that really has none."], "values": {"has_imaginary_modes": false, "highest_frequency_cm-1": 797, "optical_frequencies_at_gamma_cm-1": [98, 99, 99, 102, 110, 110, 136, 136, 137, 155, 155, 169, 169, 169, 176, 192, 197, 198, 230, 231, 262, 263, 263, 266, 290, 290, 302, 376, 376, 402, 402, 423, 428, 484, 484, 536, 536, 538, 595, 595, 780, 785], "highest_longitudinal_frequency_at_gamma_cm-1": 786, "frequencies_at_zone_boundary_cm-1": {"A": [59, 59, 77, 77, 96, 117, 117, 117, 121, 121, 121, 124, 143, 143, 159, 159, 163, 171, 201, 201, 229, 234, 234, 245, 279, 292, 292, 295, 295, 355, 356, 407, 407, 407, 426, 444, 471, 471, 543, 543, 597, 597, 704, 760, 797], "M": [81, 82, 84, 94, 94, 95, 96, 100, 114, 145, 154, 160, 164, 173, 182, 190, 193, 209, 209, 221, 225, 231, 263, 263, 265, 287, 320, 326, 341, 348, 368, 370, 381, 431, 439, 446, 462, 479, 487, 544, 592, 604, 737, 761, 769], "L": [85, 89, 91, 92, 95, 98, 98, 104, 138, 138, 140, 168, 170, 174, 176, 188, 203, 208, 214, 219, 226, 238, 254, 258, 262, 293, 301, 320, 336, 338, 366, 368, 379, 433, 437, 438, 466, 474, 516, 531, 595, 615, 712, 764, 773]}, "dispersion_cm-1": {"(ζ, 0, 0)": {"ζ = 0": [0, 0, 0, 98, 99, 99, 102, 110, 110, 136, 137, 144, 155, 164, 169, 169, 169, 176, 192, 197, 230, 231, 253, 262, 263, 266, 290, 290, 302, 376, 376, 401, 401, 413, 423, 428, 484, 516, 536, 536, 538, 595, 702, 780, 785], "ζ = 1/4*": [52, 53, 91, 92, 97, 99, 101, 107, 108, 141, 144, 152, 154, 172, 182, 183, 185, 196, 200, 210, 212, 238, 251, 259, 272, 278, 281, 311, 323, 363, 372, 393, 394, 424, 430, 437, 473, 495, 503, 539, 581, 595, 718, 773, 777], "ζ = 1/2": [81, 82, 84, 94, 94, 95, 96, 100, 114, 145, 154, 160, 164, 173, 182, 190, 193, 209, 209, 221, 225, 231, 263, 263, 265, 287, 320, 326, 341, 348, 368, 370, 381, 431, 439, 446, 462, 479, 487, 544, 592, 604, 737, 761, 769]}, "(ζ, ζ, 0)": {"ζ = 0": [0, 0, 0, 98, 99, 99, 102, 110, 110, 136, 137, 144, 155, 164, 169, 169, 169, 176, 192, 197, 230, 231, 253, 262, 263, 266, 290, 290, 302, 376, 376, 401, 401, 413, 423, 428, 484, 516, 536, 536, 538, 595, 702, 780, 785], "ζ = 1/3*": [82, 86, 86, 87, 93, 93, 99, 107, 107, 145, 155, 155, 176, 176, 176, 205, 205, 210, 215, 217, 217, 260, 264, 264, 266, 307, 324, 324, 333, 333, 368, 369, 369, 438, 438, 446, 461, 484, 484, 560, 560, 610, 747, 762, 762], "ζ = 1/2": [81, 82, 84, 94, 94, 95, 96, 100, 114, 145, 154, 160, 164, 173, 182, 190, 193, 209, 209, 221, 225, 231, 263, 263, 265, 287, 320, 326, 341, 348, 368, 370, 381, 431, 439, 446, 462, 479, 487, 544, 592, 604, 737, 761, 769]}, "(0, 0, ζ)": {"ζ = 0": [0, 0, 0, 99, 99, 99, 102, 110, 110, 136, 136, 150, 155, 155, 169, 169, 169, 176, 197, 198, 230, 231, 238, 262, 263, 263, 266, 290, 290, 376, 376, 401, 402, 415, 428, 428, 484, 484, 536, 536, 595, 595, 681, 780, 786], "ζ = 1/4*": [36, 36, 73, 90, 90, 101, 112, 115, 115, 138, 138, 139, 139, 139, 148, 163, 163, 201, 201, 207, 213, 232, 232, 256, 274, 274, 275, 295, 295, 366, 366, 405, 405, 413, 421, 441, 477, 477, 540, 540, 596, 596, 692, 769, 793], "ζ = 1/2": [59, 59, 77, 77, 96, 117, 117, 117, 121, 121, 121, 124, 143, 143, 159, 159, 163, 171, 201, 201, 229, 234, 234, 245, 279, 292, 292, 295, 295, 355, 356, 407, 407, 407, 426, 444, 471, 471, 543, 543, 597, 597, 704, 760, 797]}}, "density_of_states": {"bin_width_cm-1": 40, "percent_of_modes": [0, 3, 17, 8, 11, 9, 9, 6, 6, 5, 6, 4, 3, 3, 3, 1, 0, 1, 2, 4]}, "mean_frequency_cm-1": 300, "mean_frequency_by_element_cm-1": {"Ba": 107, "Co": 195, "Nb": 254, "O": 386}, "debye_temperature_of_the_mean_frequency_K": 575, "widest_gap_cm-1": 66, "branch_groups": [{"branches": 36, "range_cm-1": [0, 446], "kinetic_energy_percent": {"O": 51, "Ba": 25, "Nb": 15}}, {"branches": 6, "range_cm-1": [461, 615], "kinetic_energy_percent": {"O": 94}}, {"branches": 1, "range_cm-1": [681, 747], "kinetic_energy_percent": {"O": 91}}, {"branches": 2, "range_cm-1": [755, 797], "kinetic_energy_percent": {"O": 97}}], "zero_point_energy_meV_per_atom": 55.8, "vibrational_free_energy_meV_per_atom": {"50 K": 56, "100 K": 53, "200 K": 42, "298 K": 22, "600 K": -78, "1000 K": -268}, "vibrational_entropy_J_per_K_mol_atoms": {"50 K": 1.7, "100 K": 6.5, "200 K": 15.9, "298 K": 23.5, "600 K": 39.0, "1000 K": 51.3}, "isochoric_heat_capacity_J_per_K_mol_atoms": {"50 K": 4.0, "100 K": 10.1, "200 K": 17.2, "298 K": 20.4, "600 K": 23.6, "1000 K": 24.4}, "isochoric_specific_heat_at_298_K_J_per_g_K": 0.382, "mean_on_site_force_constant_N_per_m": {"Ba": 109, "Co": 144, "Nb": 461, "O": 171}, "rms_displacement_along_one_axis_at_298_K_Å": {"Ba": 0.078, "Co": 0.069, "Nb": 0.057, "O": 0.085}, "rms_displacement_along_one_axis_at_0_K_Å": {"Ba": 0.036, "Co": 0.04, "Nb": 0.031, "O": 0.059}, "rms_displacement_by_axis_at_298_K_Å": {"Ba": {"c": 0.077, "perpendicular to c": 0.078}, "Co": {"c": 0.071, "perpendicular to c": 0.067}, "Nb": {"c": 0.055, "perpendicular to c": 0.058}, "O": {"c": 0.085, "perpendicular to c": 0.085}}}, "measured": ["Measured: highest zone-centre phonon 780 cm⁻¹ (polycrystal, Raman)."], "structure": {"cell": {"a": 5.783, "c": 7.114}, "sites": [["Ba", "1a", 0, 0, 0], ["Ba", "2d", "1/3", "2/3", 0.3357], ["Co", "1b", 0, 0, 0.5], ["Nb", "2d", "1/3", "2/3", 0.8227], ["O", "3e", 0.5, 0, 0], ["O", "6i", 0.1722, 0.8278, 0.6753]], "relaxed_in": "r²SCAN+U (U = 2.3 eV on Co)", "starting_structure": "a calculated one from the Materials Project"}, "ground_state": {"method": "r²SCAN+U", "program": "dft", "energy_above_hull_meV_per_atom": 0, "magnetic_order": "antiferromagnetic"}, "notes_on_the_results": {"notes": ["The zone's boundary is listed only where a wave doubles the cell. The softest mode there has 64% of its kinetic energy on Ba, 24% on Nb and 12% on O, and moves the atoms mostly perpendicular to c. Ba moves furthest.", "The forces are those of its calculated antiferromagnetic order at 0 K."]}, "run_times": {"this_property": ["r²SCAN+U single point, 132 runs (spin-polarised): from 29 s (30 atoms, 64 k-points) to 4.3 min (60 atoms, 32 k-points) on 16 vCPUs, summing to 2.9 h.", "PBEsol+U single point, 2 runs (30 atoms, 24 k-points, spin-polarised): 36 to 45 s each on 4 vCPUs (AMD EPYC).", "PBEsol+U single point (30 atoms, 96 k-points, spin-polarised): 16 s on 16 vCPUs (AMD EPYC).", "PBEsol+U search for the lowest filling of the orbitals (30 atoms, 8 k-points, spin-polarised, light settings): 2.2 min on 4 vCPUs (AMD EPYC).", "PBEsol+U relaxation (30 atoms, 24 k-points, spin-polarised, 6 steps): 17 s on 16 vCPUs (AMD EPYC).", "PBEsol+U single point with band energies, 2 runs (30 atoms, 96 k-points, spin-polarised): 36 s (bands at 36 k-points) and 43 s (bands at 73 k-points) on 16 vCPUs (AMD EPYC).", "PBEsol+U DFPT permittivity and Born charges with their ground state (30 atoms, 36 k-points, 144-point k-mesh for the field's response in a reduced basis, spin-polarised): 7.4 min on 16 vCPUs (AMD EPYC).", "phonopy, phonon spectrum and thermal properties from given force constants (15 atoms): 9 s on 4 vCPUs (Intel Xeon).", "phonopy, phonon density of states from given force constants (15 atoms): 4 s on 4 vCPUs (Intel Xeon).", "phonopy, phonon dispersion from given force constants (15 atoms): 2 s on 4 vCPUs (Intel Xeon).", "Together these used 49 vCPU-hours."]}}